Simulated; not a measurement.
{"formula": "MgRuGa", "space_group": "I4mm", "property": "plasma frequency and Fermi velocity", "method": {"name": "r²SCAN", "program": "The DFT code and BoltzTraP2 26.3.1", "known_error": "In our tests on 28 metals, its plasma frequencies missed the measured ones by 13% in the median and were mostly too high, most of all in the magnets Fe and FeSn, at 1.7 and 2.6 times the measured."}, "notes": ["BoltzTraP2 interpolated the bands from 387 irreducible k-points. The sums over the Fermi surface are at 300 K, without spin–orbit coupling. The plasma frequency is Drude's, unscreened. All electrons are taken to have one mean free path λ, which isn't calculated. Correlations that make electrons heavier are left out."], "caution": "The crystal's structure or ground state is in some doubt; see the notes after the results.", "structure": {"cell": {"a": 3.191, "c": 9.027}, "sites": [["Mg", "2a", 0, 0, 0], ["Ru", "2a", 0, 0, 0.324], ["Ga", "2a", 0, 0, 0.6982]], "relaxed_in": "r²SCAN", "starting_structure": "a calculated one from the Alexandria database"}, "values": {"plasma_frequency_eV": 4.22, "rms_fermi_velocity_1e5_m_per_s": 5.09, "resistivity_times_mean_free_path_1e-16_ohm_m2": 14.7, "lowest_plasma_frequency_eV": 3.92, "highest_plasma_frequency_eV": 4.75, "resistivity_times_mean_free_path_along_best_axis_1e-16_ohm_m2": 12.5, "resistivity_times_mean_free_path_along_worst_axis_1e-16_ohm_m2": 16.0}, "ground_state": {"method": "r²SCAN", "program": "dft", "energy_above_hull_meV_per_atom": 37, "magnetic_order": "none"}, "notes_on_the_results": {"notes": ["The plasma frequency is 3.92 eV in the ab plane and 4.75 along c, with a root mean square of 4.22. On their own k-mesh, these sums have 0.40 states per eV and atom at the Fermi level.", "The resistivity times λ is 16.0 × 10⁻¹⁶ Ω m² in the ab plane and 12.5 along c, with a harmonic mean of 14.7.", "The remaining notes are on the crystal's structure and ground state.", "Another structure of this formula, one from OQMD in space group Cmcm, lies 7 meV per atom below the crystal."]}, "run_times": {"this_property": ["r²SCAN single point with band energies, 3 runs (3 atoms, 864 k-points): from 10 s (bands at 153 k-points) to 17 s (bands at 387 k-points) on 4 vCPUs (Intel Xeon), summing to 41 s.", "BoltzTraP2, band interpolation and Boltzmann transport, 2 runs (3 atoms, 3 bands): 5 s (153 irreducible k-points) and 5 s (387 irreducible k-points) on 4 vCPUs (AMD EPYC).", "Together these used 3.4 vCPU-minutes."]}}